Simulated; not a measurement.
{"formula": "Ba3SrCa3", "space_group": "P6/mmm", "property": "a calculation that gave no result", "of": {"calculation": "small strains"}, "method": {"name": "small strains, for the crystal as relaxed in r²SCAN", "program": "The DFT code for the ground state"}, "caution": "The crystal's structure or ground state is in some doubt; see the notes after the results.", "structure": {"cell": {"a": 7.652, "c": 15.611}, "sites": [["Ba", "2c", "1/3", "2/3", 0], ["Ba", "2d", "1/3", "2/3", 0.5], ["Ba", "2e", 0, 0, 0.1237], ["Sr", "2e", 0, 0, 0.3774], ["Ca", "6i", 0.5, 0, 0.2544]], "relaxed_in": "r²SCAN", "starting_structure": "a calculated one from the Alexandria database"}, "ground_state": {"method": "r²SCAN", "program": "dft", "energy_above_hull_meV_per_atom": 20, "magnetic_order": "ferrimagnetic", "kind_of_order_is_decided_in_this_method": false}, "notes_on_the_results": {"notes": ["A strained cell's electrons did not reach self-consistency.", "The remaining notes are on the crystal's structure and ground state.", "DFT often gives a metal weak moments that the real one lacks, so this one's may not be real."]}, "run_times": {"this_calculation": ["r²SCAN relaxation in a fixed cell for the elastic constants, 4 runs (14 atoms, 405 k-points, spin-polarised): from 5.0 min (2 steps) to 20 min (5 steps) on 16 vCPUs (AMD EPYC), summing to 45 min.", "r²SCAN relaxation in a fixed cell for the elastic constants, with its SCF unconverged, 2 runs (14 atoms, 405 k-points, spin-polarised): 8.2 to 16 min each on 16 vCPUs (AMD EPYC).", "r²SCAN relaxation in a fixed cell for the elastic constants (14 atoms, 405 k-points, spin-polarised, 3 steps): 9.2 min on 16 vCPUs (AMD EPYC).", "r²SCAN single point for the elastic constants, with its SCF unconverged, 2 runs (14 atoms, 405 k-points, spin-polarised): 7.0 to 13 min each on 16 vCPUs (AMD EPYC).", "Together these used 26 vCPU-hours."]}}